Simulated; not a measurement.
{"formula": "AlTi4N3", "space_group": "P6_3/mmc", "property": "the optical frequencies, with the atoms that move in each", "method": {"name": "lattice dynamics at Γ, starting from the crystal as relaxed in PBEsol", "program": "our DFT code", "run_in": "PBEsol", "as_run": ["Our DFT code calculated the vibrations at Γ by perturbation theory in PBEsol, for the relaxed crystal."], "in_general": "The harmonic frequencies at the zone centre of the primitive cell are calculated in the ground state's own method and magnetic order, for a metal or an insulator. They leave out the longitudinal shift, anharmonicity and the rest of the zone, so they can't show that a crystal is stable. Against 15 or more crystals' measurements, r²SCAN's and HSE06's highest frequency was typically 2 or 3% off, more if soft. Our DFT code gives the force constants, or VASP the forces on displaced atoms, from which our own scripts take them. The scripts impose the crystal's symmetry and the acoustic sum rule, and find the modes."}, "notes": ["Our DFT code calculated the vibrations at Γ by perturbation theory in PBEsol, for the relaxed crystal."], "structure": {"cell": {"a": 2.963, "c": 23.261}, "sites": [["Al", "2c", "1/3", "2/3", 0.25], ["Ti", "4e", 0, 0, 0.154], ["Ti", "4f", "1/3", "2/3", 0.0538], ["N", "2a", 0, 0, 0], ["N", "4f", "1/3", "2/3", 0.6054]], "relaxed_in": "PBEsol", "starting_structure": "a measured one from the Crystallography Open Database"}, "values": {"lowest_optical_vibration_at_Γ_in_cm⁻¹": 69, "highest_vibration_at_Γ_without_the_longitudinal_shift_in_cm⁻¹": 621}, "notes_on_the_results": {"notes": ["Optical vibrations at Γ in cm⁻¹, each with the element that has the largest share of its kinetic energy: 69 (×2, 81% Ti), 100 (×2, 61% Ti), 105 (81% Ti), 144 (×2, 88% Ti), 156 (66% Ti), 161 (×2, 70% Al), 185 (×2, 64% Al), 217 (×2, 96% Ti), 221 (×2, 77% Ti), 225 (88% Ti), 242 (×2, 95% Ti), 242 (×2, 100% Ti), 280 (53% Al), 333 (63% Al), 350 (95% Ti), 380 (61% Ti), 407 (100% Ti), 414 (88% Ti), 510 (×2, 89% N), 510 (×2, 89% N), 576 (82% N), 577 (82% N), 589 (88% N), 591 (87% N), 594 (×2, 88% N), 596 (×2, 88% N), 605 (×2, 88% N), 607 (×2, 88% N), 613 (94% N), 621 (94% N).", "Each element's frequency in cm⁻¹, if one of its atoms moved in every primitive cell, all in step, with the other atoms held, as a root mean square over sites and directions: Al 224, Ti 278 and N 547. That leaves out the forces between an atom and its own copies, the nearest 3.0 Å away, so an atom that moved alone could be far faster. The root mean square of all the frequencies at Γ, with the three acoustic ones as zero, is 396 cm⁻¹."]}, "run_times": {"this_calculation": ["Our DFT code, PBEsol DFPT Γ-point phonons with their ground state (16 atoms, 867 k-points): 2.5 min on 16 vCPUs (AMD EPYC)."]}}